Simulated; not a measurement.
{"formula": "Rb2CuV2O4(PO4)2", "space_group": "P2_1/c", "property": "orbital make-up of the electronic states", "method": {"name": "r²SCAN+U (U = 3 eV on Cu and 1 eV on V), with Löwdin's projections of the states", "program": "our DFT code", "known_error": "In our tests on eleven compounds of Cr to Ni, VASP's U, which acts on other orbitals than our DFT code's, gave the d states 1 to 9 points more of the valence edge, in one made the lowest empty state another band's, and moved the d states' centre up by up to 0.4 eV and the anion's p down by up to 0.6 in the five where those were compared, while another choice of orbitals often changes a share by 10 to 60% of itself."}, "notes": ["Our DFT code projects the states on free atoms' orbitals, made orthogonal by Löwdin's method, and our own script averages over energy, so counts and shares are approximate.", "A shell's centre is the mean energy of the middle 80% of its filled states, over all its element's atoms, and its marks are the means around their 10% and 90% points. Its count includes its share of the bonds, so a formally empty shell has one too.", "What a shell has below the lowest energy that is counted, as in the 2s bands of N, O and F, is left out, so its count can be short.", "Energies are from the valence-band top, and states are counted down to −12 eV, or −17 for Rb 4p. A shell may have gaps between its marks, so its centre is a mean and needn't be a level. Weight in a distant band can pull a mark far out, and the centre too.", "The U lowers the filled states of the shell that it acts on and raises the empty ones, so these figures depend on its size.", "The shares of the highest filled and the lowest empty state are means over any states that are degenerate with them. Those within 0.3 eV can differ, since a flatter band nearby can outweigh that state.", "The rest of the states lies in shells that aren't named, such as most elements' outer s, or in no orbital, as between the atoms. Most metals' empty p shells aren't projected on, so their neighbours' counts and shares take in part of that weight.", "These states are calculated without spin–orbit coupling, which would split Rb 4p.", "The remaining notes are on the crystal's structure and ground state.", "In our tests on ten oxides and oxychlorides of divalent Cu, the gap in r²SCAN with a U missed measured ones by 0.4 eV on average, and was from 1.0 too narrow to 0.4 too wide.", "r²SCAN+U can choose the wrong magnetic order, or give one to a crystal that really has none."], "caution": "The crystal's structure or ground state is in some doubt; see the notes after the results.", "structure": {"cell": {"a": 4.969, "b": 11.418, "c": 9.554, "beta": 94.47}, "sites": [["Rb", "4e", 0.0707, 0.1333, 0.3922], ["Cu", "2a", 0, 0, 0], ["V", "4e", 0.445, 0.6105, 0.7532], ["P", "4e", 0.4878, 0.6407, 0.4222], ["O", "4e", 0.1283, 0.6203, 0.7801], ["O", "4e", 0.1871, 0.6149, 0.3968], ["O", "4e", 0.3379, 0.0333, 0.1159], ["O", "4e", 0.4069, 0.0185, 0.637], ["O", "4e", 0.4307, 0.1711, 0.9229], ["O", "4e", 0.429, 0.243, 0.169]], "relaxed_in": "r²SCAN+U (U = 3 eV on Cu and 1 eV on V)", "starting_structure": "a measured one from the Crystallography Open Database"}, "values": {"filled_shells": {"Rb 4p": {"electrons_per_atom": 6.0, "centre_eV": -8.24, "lower_mark_eV": -8.4, "upper_mark_eV": -8.0}, "Cu 3d": {"electrons_per_atom": 9.2, "centre_eV": -3.27, "lower_mark_eV": -5.5, "upper_mark_eV": -1.6}, "V 3d": {"electrons_per_atom": 2.9, "centre_eV": -2.82, "lower_mark_eV": -5.1, "upper_mark_eV": -1.4}, "P 3p": {"electrons_per_atom": 1.0, "centre_eV": -5.44, "lower_mark_eV": -6.5, "upper_mark_eV": -2.5}, "O 2p": {"electrons_per_atom": 4.9, "centre_eV": -2.63, "lower_mark_eV": -6.2, "upper_mark_eV": -0.6}}, "shares_within_0.3_eV_of_the_valence_band_top_percent": {"O 2p": 90, "Cu 3d": 6, "V 3d": 1, "the rest": 2}, "shares_within_0.3_eV_of_the_conduction_band_bottom_percent": {"Cu 3d": 66, "O 2p": 25, "V 3d": 2, "P 3p": 1, "the rest": 6}, "shares_of_the_highest_filled_state_percent": {"O 2p": 94, "Cu 3d": 3, "V 3d": 1, "the rest": 2}, "shares_of_the_lowest_empty_state_percent": {"Cu 3d": 67, "O 2p": 24, "P 3p": 2, "V 3d": 1, "the rest": 7}, "other_spins_edge_below_the_valence_band_top_eV": 0.03, "other_spins_edge_above_the_conduction_band_bottom_eV": 0.85, "top_and_bottom_have_opposite_spins": true}, "ground_state": {"method": "r²SCAN+U", "program": "our DFT code", "energy_above_hull_meV_per_atom": 0, "magnetic_order": "ferromagnetic", "kind_of_order_is_decided_in_this_method": false}, "notes_on_the_results": {"notes": ["The highest energy at which Rb 4p holds most of the states is −7.95 eV, with no empty range between that and the next filled states.", "The remaining notes are on the crystal's structure and ground state.", "The magnetic order is undecided, since the lowest states are too close to rank with confidence.", "The electrons with a U may settle in several states, and this is the lowest that a search found in this cell."]}, "run_times": {"this_property": ["Our DFT code, r²SCAN+U single point with density of states (38 atoms, 45 k-points, 330-point k-mesh for the density of states, spin-polarised): 6.6 min on 16 vCPUs (AMD EPYC)."]}}